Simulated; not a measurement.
{"molecule": "AlMe2Cl", "what": "The cross section and rate for the ionisation of chlorodimethylaluminium (DMAC) by electrons, with its polarisability, in the gas", "formula": "C2H6AlCl", "ligands": {"Me": "methyl"}, "about": "Each species is calculated as one molecule in vacuum, in its lowest form found. Molecules are chosen to fill series, and some have never been made.", "series": ["The ions of MMe2Cl, in the gas", "The ions of AlClX2, in the gas", "The ions of AlMe2X, in the gas", "The ions of AlMeₙCl, in the gas", "The ions of AlMe₃₋ₙClₙ, in the gas"], "method": {"structure": "The lowest form found of the neutral, a singlet, from starts that the learned potential OrbMol-v2 proposed. It was relaxed in ωB97X-D3(BJ), in PySCF.", "cross_section": "The binary-encounter-Bethe (BEB) model of Kim and Rudd (Phys. Rev. A 50, 3954), a formula with no fitted constant, on the binding and kinetic energies of Hartree–Fock orbitals from PySCF 2.15.1. Those are in def2-TZVP. The level with the largest share (98%) of the orbital that ωB97X-D3(BJ)'s ion lacks is moved to ωB97M-V's vertical ionisation energy, as is any that lies above that, and the others keep Hartree–Fock's energies, which are often too deep. The rates depend strongly on those levels, so they're rougher than the peak. It's the total over all the ions that a collision gives, but leaves out excitation followed by autoionisation. Orbitals of like energies are listed together. Atoms beyond Ne have that basis uncontracted, and SBKJC core potentials, after Huo and Kim (Chem. Phys. Lett. 319, 576). Ionisation from those cores is left out.", "on_G₀W₀'s_levels": "The same sum, on ωB97X-D3(BJ)'s orbitals in that basis, with their binding energies from PySCF's G₀W₀ (density-fitted, by analytic continuation), and with no level moved. Each estimates a band of the photoelectron spectrum, without spin–orbit coupling, though beyond about 20 eV a real band often breaks up into satellites. Levels that DFT puts deeper than 40 eV only keep DFT's energies, and are marked so. A level's make-up is Löwdin's, in the free atoms' orbitals.", "dipole_and_polarisability": "ωB97M-V without its VV10 term, in PySCF, with all electrons in x2c-TZVPPall and diffuse functions. The polarisability is the electronic part alone, from the dipole in small static fields."}, "checks_against_measurements": ["On 13 measured peak cross sections of main-group molecules (etchants, CO2 and halides of Si, Ga, Ge and Sn), BEB on Hartree–Fock's levels is off by a mean of 1.54 Å² (20.6%), and it misses the limits that were set beforehand (20% in values, 50% in their differences, and 85% of those with the right sign). Its mean signed error is -9.8%, and its largest is 3.71 Å². Its differences between related molecules are 38% off, and 10 of the 11 that are clearly not zero have the right sign. On those 13, BEB on G₀W₀'s levels is off by 22.7%, and misses the limits too. On 7 more (alcohols, oxides of nitrogen and C2H2), which are too few to judge, the two are off by 12.5% and 20.6%, or 16.1% and 19.5% with a rough value for SiMe4.", "The rates, and the cross sections away from the peak, aren't checked.", "On 240 measured photoelectron bands up to 20 eV, of 50 small closed-shell molecules with no metal (matched in order), G₀W₀ is off by a mean of 0.24 eV (1.6%) and at most 1.0 eV, which passes the limit of 3% that was set beforehand. On 58 measured first bands of closed shells, many with heavy atoms, G₀W₀ is off by a mean of 0.15 eV (1.3%) and at most 0.5 eV, which passes the limit of 3% that was set beforehand. Radicals' aren't checked.", "On 16 measured polarisabilities (of hydrides, halides, three metallocenes and OsO4), ωB97M-V is off by a mean of 0.31 Å³ (3.6%), which passes the limit of 6% that was set beforehand, as do its trends. It had no case like this one, so this counts as unchecked."], "vertical_ionisation_energy_eV": {"ωB97M-V": 10.16, "PBE0-D3(BJ)": 9.86, "r²SCAN-D4": 9.67, "B2GP-PLYP-D3(BJ)": 10.14, "CCSD(T)": 10.3}, "Hartree–Fock_orbitals_[binding_eV,kinetic_eV,electrons]": [[11.0, 27.7, 2, "moved to the ionisation energy"], [12.4, 24.4, 2], [12.5, 22.2, 4], [14.9, 24.9, 6], [15.0, 21.7, 2], [15.3, 21.7, 2], [25.2, 32.0, 4], [28.9, 14.2, 2], [304.7, 435.9, 4]], "BEB_cross_section_Å²": {"12 eV": 0.259, "15 eV": 1.4, "20 eV": 4.5, "30 eV": 8.47, "50 eV": 11.5, "70 eV": 12.0, "100 eV": 11.4, "200 eV": 8.78, "500 eV": 5.01, "1000 eV": 3.0}, "its_peak": {"eV": 68, "Å²": 12.0}, "BEB_rate_coefficient_for_Maxwellian_electrons_m³_per_s": {"kT = 2 eV": {"value": 2.2e-16, "with_the_methods'_highest_and_lowest_ionisation_energies": [2.1e-16, 2.7e-16]}, "kT = 3 eV": {"value": 2.1e-15, "with_the_methods'_highest_and_lowest_ionisation_energies": [2.1e-15, 2.3e-15]}, "kT = 5 eV": {"value": 1.5e-14, "with_the_methods'_highest_and_lowest_ionisation_energies": [1.5e-14, 1.6e-14]}, "kT = 10 eV": {"value": 8.3e-14, "with_the_methods'_highest_and_lowest_ionisation_energies": [8.3e-14, 8.6e-14]}}, "on_G₀W₀'s_levels": {"G₀W₀_levels_[binding_eV,kinetic_eV,electrons,make-up]": [[10.5, 28.4, 2, "65% C 2p, 20% Cl 3p"], [11.9, 22.4, 4, "84% Cl 3p"], [11.9, 24.8, 2, "43% C 2p, 41% Cl 3p"], [14.2, 24.8, 8, "57% C 2p, 34% H 1s"], [14.5, 20.3, 2, "39% Cl 3p, 32% C 2p"], [22.3, 32.8, 4, "51% C 2s, 38% H 1s"], [24.5, 14.2, 2, "85% Cl 3s"], [278.9, 435.5, 4, "99% C 1s", "DFT's"]], "BEB_cross_section_Å²": {"12 eV": 0.232, "15 eV": 1.77, "20 eV": 5.11, "30 eV": 9.42, "50 eV": 12.5, "70 eV": 13.0, "100 eV": 12.3, "200 eV": 9.39, "500 eV": 5.33, "1000 eV": 3.19}, "its_peak": {"eV": 66, "Å²": 13.0}, "BEB_rate_coefficient_for_Maxwellian_electrons_m³_per_s": {"kT = 2 eV": 2.5e-16, "kT = 3 eV": 2.4e-15, "kT = 5 eV": 1.7e-14, "kT = 10 eV": 9.3e-14}, "agreement": "Its first level, at 10.46 eV, is 3% above ωB97M-V's vertical ionisation energy. Its peak is 8% above that on Hartree–Fock's levels, and its rate at kT = 3 eV is 15% above theirs."}, "in_ωB97M-V": {"dipole_moment_D": 2.08, "mean_polarisability_Å³": 9.73}, "atoms_in_ωB97X-D3(BJ)_Å": "Al 0.000 0.000 0.000; C -1.932 0.053 -0.184; H -2.403 -0.668 0.493; H -2.230 -0.235 -1.198; H -2.352 1.040 0.026; C 1.177 1.459 0.507; H 0.644 2.401 0.663; H 1.941 1.621 -0.259; H 1.712 1.216 1.431; Cl 0.923 -1.860 -0.390", "run_times": ["ωB97X-D3(BJ) relaxations of a neutral species, with its vibrations, and its single points in four functionals and with spin–orbit coupling, and its ions at that structure, its Hartree–Fock orbitals and its dipole in small fields, in PySCF (10 atoms): 337 s on 4 vCPUs (AMD EPYC).", "ωB97X-D3(BJ) single points of a neutral and its cation, with the neutral's Hartree–Fock orbitals and G0W0 levels, in PySCF (10 atoms): 62 s on 4 vCPUs (Intel Xeon)."]}